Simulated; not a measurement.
{"formula": "BaCo(SO4)2", "space_group": "P-1", "property": "relaxed structure and formation energy", "method": {"name": "r²SCAN+U (U = 2.3 eV on Co)", "program": "dft", "known_error": "On oxides and halides with a U in our tests, it missed measured formation enthalpies by 0.03 eV per atom and volumes by 1% on average. Its competing phases and elements may have used one too. Put on one zero, their energies agreed within 0.13 meV per atom in nine of ten, but about one magnetic run in fifty ended in another state."}, "notes": ["A learned potential took the relaxation's first steps, and DFT finished it. No distortion of lower symmetry was looked for, except any that an order of spins or orbitals brings, so the crystal may be unstable against one.", "The hull is built from a list of measured and predicted phases of these elements, in the same method. Most of those were relaxed by a learned potential and then loosely by DFT, which in a few left the potential's cell as it was.", "The energies of the metals with a U, and of O₂, F₂ and Cl₂, each have a shift that is fitted to measured formation enthalpies.", "A label such as O1 counts that element's sites, in the structure's order.", "The crystal's structure is within 0.1 Å of space group C2/m.", "The formation energy is relative to bcc Ba, Co's fitted energy, orthorhombic S₈ and O₂'s fitted energy.", "Our list of phases has no other structure of this formula, so none was compared.", "Its gap is called direct or indirect in the zone of the magnetic cell, which is twice as large as the crystal's primitive cell and folds its bands.", "In our tests on oxides, the gap in r²SCAN with a U missed measured ones by 0.5 eV on average, and was about as often too wide as too narrow.", "r²SCAN+U can choose the wrong magnetic order, or give one to a crystal that really has none.", "With a U, an order of the d orbitals can distort a crystal far more than it really does."], "caution": "Some of these results are doubtful; see the notes after them.", "structure": {"cell": {"a": 4.86, "b": 4.881, "c": 7.813, "alpha": 85.57, "beta": 85.09, "gamma": 65.11}, "sites": [["Ba", "1a", 0, 0, 0], ["Co", "1b", 0, 0, 0.5], ["S", "2i", 0.3742, 0.3754, 0.2905], ["O", "2i", 0.2396, 0.7107, 0.301], ["O", "2i", 0.2464, 0.2435, 0.4308], ["O", "2i", 0.2909, 0.7442, 0.6984], ["O", "2i", 0.3183, 0.3111, 0.1167]], "relaxed_in": "r²SCAN+U (U = 2.3 eV on Co)", "before_relaxation": {"source": "a calculated one, made by putting other elements into a structure from the Materials Project or the Crystallography Open Database and relaxing it with the learned potential PET-OMat", "space_group": "C2/m", "cell": {"a": 8.514, "b": 5.26, "c": 7.88, "beta": 94.08}, "sites": [["Ba", "2a", 0, 0, 0], ["Co", "2c", 0, 0, 0.5], ["S", "4i", 0.3647, 0, 0.7119], ["O", "4i", 0.2345, 0, 0.5808], ["O", "4i", 0.3118, 0, 0.8894], ["O", "8j", 0.0349, 0.2678, 0.3044]]}}, "values": {"formation_energy_eV_per_atom": -2.033, "energy_above_hull_meV_per_atom": 19, "band_gap_eV": 3.81, "gap_is_direct": true, "least_direct_gap_eV": 3.81, "density_g_per_cm3": 3.85, "volume_Å3_per_atom": 13.95, "magnetic_order": "antiferromagnetic", "kind_of_order_is_decided_in_this_method": true, "net_moment_μB_per_formula_unit": 0.0, "dimensions_of_bonding": 3, "is_polar": false, "nearest_neighbours_Å": {"S–O": 1.45, "Co–O": 2.03, "Ba–O": 2.73}, "neighbours": {"Ba": "10 O at 2.73 to 3.15 Å", "Co": "6 O (2 at 2.03, 2 at 2.10 and 2 at 2.13 Å) [CoO₆ octahedron, angles 84 to 96°]", "S": "4 O (1 at 1.45 and 3 at 1.49 Å)", "O1 and O3": "1 S at 1.49 Å, 1 Co at 2.10 to 2.13 Å (S–O–Co 132 to 133°) and 1 Ba at 2.73 to 2.74 Å", "O2": "1 S at 1.45 Å and 1 Co at 2.03 Å (S–O–Co 147°)", "O4": "1 S at 1.49 Å and 3 Ba (1 at 2.82, 1 at 3.09 and 1 at 3.15 Å)"}, "shortest_distances_of_other_pairs_Å": {"Ba–Co": 3.91}, "lowest_mixture_of_other_formulas": [{"formula": "BaSO4", "space_group": "Pnma", "share_of_atoms": 0.5, "formation_energy_eV_per_atom": -2.551, "structure_is_from": "the Materials Project"}, {"formula": "CoSO4", "space_group": "Cmcm", "share_of_atoms": 0.5, "formation_energy_eV_per_atom": -1.553, "structure_is_from": "the Materials Project"}], "energy_above_that_mixture_meV_per_atom": 19}, "notes_on_the_results": {"notes": ["The crystal's relaxation began in space group C2/m with 12 atoms in the primitive cell, and didn't keep that symmetry.", "Through its 10 O, Ba shares edges with 6 Ba, 2 Co and 4 S, and corners with 2 S. Through its 6 O, Co shares edges with 2 Ba, and corners with 6 S. Through its 4 O, S shares edges with 2 Ba, and corners with 1 Ba and 3 Co.", "Occupations of the d shells' natural orbitals, out of 1 for each spin, with U = 2.3 eV on Co: Co, majority 1.00 × 3, 0.99 × 2 and minority 1.00, 0.99, 0.10, 0.09, 0.03.", "The electrons with a U may settle in several states, and this is the lowest that a search found in this cell. The orbitals with a U have less symmetry than the starting structure, and the atoms were free to follow."]}, "run_times": {"relaxation_and_ground_state": ["The learned potential PET-OMat, first guess at the structure, which DFT may not use (12 atoms): 10 s on 4 vCPUs (AMD EPYC).", "r²SCAN+U single point, 15 runs: from 11 s (12 atoms, 40 k-points, spin-polarised, light settings) to 64 s (12 atoms, 75 k-points, spin-polarised) on 4 vCPUs, summing to 6.2 min.", "r²SCAN+U single point, 4 runs (spin-polarised): from 6 s (24 atoms, 24 k-points, light settings) to 13 s (24 atoms, 20 k-points, light settings) on 16 vCPUs, summing to 42 s.", "r²SCAN+U single point (24 atoms, 128 k-points, spin-polarised): 4 s on one H100 GPU.", "r²SCAN+U search for the lowest filling of the orbitals, 3 runs (spin-polarised, light settings): from 22 s to 37 s (both of those: 12 atoms, 18 k-points) on 4 vCPUs, summing to 93 s.", "r²SCAN+U relaxation, 2 runs (12 atoms, spin-polarised): 26 s (48 k-points, 7 steps) and 50 s (60 k-points, 5 steps) on 4 vCPUs (Intel Xeon 6975P-C).", "r²SCAN+U relaxation (12 atoms, 60 k-points, spin-polarised, 4 steps): 8 s on 16 vCPUs (AMD EPYC).", "r²SCAN+U relaxation, 2 runs (12 atoms, spin-polarised, 2 steps): 4 s (256 k-points) and 4 s (252 k-points) on one H100 GPU.", "r²SCAN+U single point with band energies (24 atoms, 128 k-points, bands at 146 k-points, spin-polarised): 5 s on one H100 GPU.", "r²SCAN+U single point with band energies (24 atoms, 128 k-points, bands at 67 k-points, spin-polarised): 34 s on 16 vCPUs (AMD EPYC).", "Together these used 59 vCPU-minutes and 18 s of an H100."]}}